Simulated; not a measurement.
{"formula": "Cs3LiTi7O16", "space_group": "P1", "property": "point defect", "of": {"defect": "interstitial H"}, "method": {"name": "HSE06 supercell at one k-point, with the atoms held where r²SCAN left them after a search in PBEsol, and corrected for its size", "program": "VASP 6.6.1, with our DFT code for the band gap and the permittivities, and pydefect 0.10.1 for the correction"}, "notes": ["Charges from +1 to −1 were calculated, in a supercell of 81 atoms whose images lie 10.3 Å apart. There, at one mean-value k-point, away from Γ, VASP relaxed eleven defect structures with PBEsol, and then, with r²SCAN, the best at each charge that the defect held. A relaxation stops, often at its first step in the second functional, once it is predicted to gain under 4 meV more in the first or 8 meV in the second, and that gain is counted. One that runs out of steps may have up to 50 meV left. The size correction (after Kumagai and Oba) uses a static permittivity of 9 to 55 by axis.", "Only its likeliest places were calculated, so a lower one may have been missed. Only the nearest neighbours are listed, so longer bonds may be left out.", "The remaining notes are on the crystal's structure and ground state.", "In a wide-gap oxide of Ti, V, Nb, Ta, Mo or W, the gap in r²SCAN is typically 0 to 15% below the measured edge of absorption, by our tests."], "caution": "Some of these results are doubtful; see the notes after them.", "values": {"host_band_gap_eV": 4.56, "stable_charges": [1, 0, -1], "transition_levels": [{"charges": "+1/0", "above_valence_band_eV": 3.82, "below_conduction_band_eV": 0.74}, {"charges": "0/-1", "above_valence_band_eV": 4.28, "below_conduction_band_eV": 0.28}]}, "structure": {"cell": {"a": 7.06, "b": 7.089, "c": 8.819, "alpha": 103.73, "beta": 89.93, "gamma": 114.7}, "sites": [["Cs", "1a", 0, 0, 0], ["Cs", "1a", 0.311, 0.6888, 1.0077], ["Cs", "1a", 0.6946, 0.318, 1.0157], ["Li", "1a", 0.0445, 0.6405, 0.3747], ["Ti", "1a", -0.0431, 0.3567, 0.6179], ["Ti", "1a", 0.2035, 0.0981, 0.6194], ["Ti", "1a", 0.285, 0.3971, 0.3735], ["Ti", "1a", 0.449, 0.8498, 0.6183], ["Ti", "1a", 0.5464, 0.145, 0.3906], ["Ti", "1a", 0.7107, 0.6037, 0.6191], ["Ti", "1a", 0.803, 0.8811, 0.3741], ["O", "1a", 0.0545, 0.1639, 0.4429], ["O", "1a", 0.1521, 0.4391, 0.2325], ["O", "1a", 0.0967, 0.272, 0.752], ["O", "1a", 0.2063, 0.5736, 0.5653], ["O", "1a", 0.3134, 0.9241, 0.4522], ["O", "1a", 0.3347, 1.0096, 0.7559], ["O", "1a", 0.3989, 0.2137, 0.2563], ["O", "1a", 0.4502, 0.3349, 0.5756], ["O", "1a", 0.5532, 0.6628, 0.4389], ["O", "1a", 0.6023, 0.7772, 0.7509], ["O", "1a", 0.6567, 0.9834, 0.2566], ["O", "1a", 0.6967, 0.0887, 0.5751], ["O", "1a", 0.7976, 0.4111, 0.4523], ["O", "1a", 0.8911, 0.7357, 0.233], ["O", "1a", 0.8667, 0.5418, 0.7556], ["O", "1a", 0.9388, 0.8413, 0.565]], "relaxed_in": "r²SCAN", "starting_structure": "a guess, made by putting other elements into another crystal's structure, and relaxing or resizing it with learned potentials"}, "ground_state": {"method": "r²SCAN", "program": "our DFT code", "energy_above_hull_meV_per_atom": 0, "magnetic_order": "none"}, "notes_on_the_results": {"notes": ["VASP then ran HSE06 on three of the defect's structures and on the perfect cell, with the atoms held. Those are the states that were stable in r²SCAN or might become so, and the hybrid hasn't tested any other charge. The valence-band top is the perfect cell's highest level, moved by r²SCAN's step from its k-point to the true top, and the gap of 4.6 eV is HSE06's by our DFT code.", "As the Fermi level rises through the gap, the defect's charge goes from +1 to 0, then −1. (+1/0) lies 3.82 eV above the valence-band top and 0.74 eV below the conduction-band bottom. (0/−1) lies 4.28 eV above the valence-band top and 0.28 eV below the conduction-band bottom.", "Counting from the valence-band top, the study from r²SCAN's energies, in the same gap, has (+1/0) at 3.75 eV; (0/−1) unsettled at 4.14 eV. That study's energy at a charge of 0 isn't plain r²SCAN's, whose self-interaction tends to spread a carrier. The trapped electron's energy is taken from its orbital, as calculated in the same structure without that carrier.", "At a charge of +1, it has 1 O at 0.99 Å. At a charge of 0, with one unpaired electron and 91% of the atoms' spin on one Ti, it has 1 O at 0.97 Å. At a charge of −1, it has 1 Ti at 1.73 Å.", "At a charge of 0, HSE06 leaves a force of 0.8 eV/Å, net of any in the perfect cell, on an atom, so that state might gain up to some tenths of an eV by relaxing. With self-interaction taken out, the study in r²SCAN traps an electron 0.81 eV from the conduction-band bottom, at a charge of 0. Methods can differ by half an eV or more on such a carrier, even on one structure.", "In the study in r²SCAN, the last electron at a charge of −1 is bound hardly more deeply, if at all, than one that traps itself in the perfect crystal, which gains 0.56 eV with its self-interaction avoided. So it may belong or pass to the host, and that charge may not be stable. In such a compound of Ti, HSE06's gap may be too wide as well as too narrow, and the levels' depths err with it.", "The remaining notes are on the crystal's structure and ground state.", "The crystal's relaxation moved far from the starting structure."], "on_the_method": {"known_error": "This sort of defect wasn't checked systematically, but donors' levels deeper than 0.1 eV were 0.3 eV from measured ones on average, and anion vacancies' 0.5 eV."}}, "run_times": {"this_property": ["Our DFT code, r²SCAN single point (27 atoms, 24 k-points): 28 s on 4 vCPUs (Intel Xeon).", "Our DFT code, HSE06 single point with band energies (27 atoms, 18 k-points, bands at 4 k-points): 3.1 min on 16 vCPUs (Intel Xeon).", "Our DFT code, r²SCAN single point with band energies (27 atoms, 48 k-points, bands at 4 k-points): 10 s on 16 vCPUs (AMD EPYC).", "Our DFT code, r²SCAN DFPT Γ-point phonons, permittivity and Born charges with their ground state (27 atoms, 24 k-points, further k-points of its own for the field's response): 76 s on 16 vCPUs (AMD EPYC).", "pydefect, finite-size charge corrections, 19 runs: 2 to 5 s each on 4 vCPUs (AMD EPYC), summing to 66 s.", "Its runs, timed or not, include those on the perfect crystal, and the semilocal search for the defect's structures."]}}